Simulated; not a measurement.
{"formula": "MgGeO3", "space_group": "C2/c", "property": "elastic stiffness", "method": {"name": "r²SCAN, from the stresses under strains of about 1% with the atoms relaxed, at 0 K", "program": "dft", "known_error": "In our tests of r²SCAN on semiconductors and insulators without moments, the bulk modulus was typically 6% from the measured one (167 crystals), and the shear modulus 4%, mostly too high (57)."}, "notes": ["The constants are the independent ones, in Voigt's notation, with x along a and y in the plane of a and b.", "The first three moduli are a polycrystal's, as Hill's means of Reuss's and Voigt's bounds, and they give the sound speeds and the Debye temperature. The hydrostatic bulk modulus is a single crystal's, in the limit of zero pressure. The minimum conductivity is Cahill's estimate of what vibrations alone would carry in the same solid fully disordered, at high temperature, and isn't the crystal's.", "An elastically stable crystal can still have unstable vibrations.", "The remaining notes are on the crystal's structure and ground state.", "The gap in r²SCAN is typically 20 to 30% too narrow, by our tests."], "structure": {"cell": {"a": 9.603, "b": 8.932, "c": 5.162, "beta": 100.84}, "sites": [["Mg", "4e", 0, 0.0925, 0.25], ["Mg", "4e", 0, 0.7304, 0.25], ["Ge", "8f", 0.1997, 0.4052, 0.29], ["O", "8f", 0.116, 0.0904, 0.6309], ["O", "8f", 0.1172, 0.2566, 0.1182], ["O", "8f", 0.1389, 0.4302, 0.5982]], "relaxed_in": "r²SCAN", "starting_structure": "a measured one from the Crystallography Open Database"}, "values": {"bulk_modulus_GPa": 128, "shear_modulus_GPa": 74.1, "young_modulus_GPa": 186, "poisson_ratio": 0.26, "elastically_stable": true, "elastic_constants_GPa": {"C11": 230, "C12": 76.3, "C13": 74.0, "C22": 200, "C23": 91.1, "C33": 267, "C44": 92.5, "C55": 73.3, "C66": 67.2, "C15": 24.0, "C25": 24.8, "C35": 5.3, "C46": 23.4}, "density_g_per_cm3": 4.43, "hydrostatic_bulk_modulus_GPa": 124, "bulk_modulus_bounds_GPa": [124, 131], "shear_modulus_bounds_GPa": [71.3, 77.0], "universal_anisotropy_index": 0.46, "bulk_over_shear_modulus": 1.72, "young_moduli_along_x_y_z_GPa": [190, 152, 217], "linear_compressibilities_along_x_y_z_per_TPa": [2.88, 3.33, 1.86], "longitudinal_sound_speed_km_per_s": 7.15, "transverse_sound_speed_km_per_s": 4.09, "mean_sound_speed_km_per_s": 4.55, "debye_temperature_K": 611, "minimum_lattice_thermal_conductivity_W_per_m_K": 1.7}, "measured": ["Measured: bulk modulus 127 GPa (high-clinoenstatite, powder, 298 K, Birch-Murnaghan fit with K' fixed at 4, high-pressure XRD).", "Measured: bulk modulus 131 GPa (high-clinoenstatite, elastic wave velocity).", "Measured on MgGeO3 (ilmenite, R-3): density 4.97 g/cm³.", "Measured on MgGeO3 (ilmenite structure, R-3): longitudinal speed of sound 7.97 km/s (polycrystal).", "Measured on MgGeO3 (ilmenite structure, R-3): transverse speed of sound 4.21 km/s (polycrystal)."], "ground_state": {"method": "r²SCAN", "program": "dft", "energy_above_hull_meV_per_atom": 0, "magnetic_order": "none"}, "run_times": {"this_property": ["r²SCAN relaxation in a fixed cell for the elastic constants, 9 runs (20 atoms, 90 k-points): from 23 s (3 steps) to 84 s (6 steps) on 16 vCPUs, summing to 6.1 min."]}}